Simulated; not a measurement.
{"formula": "CaLa2FeO6", "space_group": "P-1", "property": "altermagnetism and spin splitting", "method": {"name": "r²SCAN+U (U = 2.5 eV on Fe)", "program": "dft", "known_error": "Its classing of a given order agreed with a second analysis for all 137 antiferromagnets in our tests, so it is as sure as the calculated order and structure."}, "notes": ["The remaining notes are on the crystal's structure and ground state.", "The crystal's structure is within 0.1 Å of space group R-3.", "In our tests on oxides, the gap in r²SCAN with a U missed measured ones by 0.5 eV on average, and was about as often too wide as too narrow.", "r²SCAN+U can choose the wrong magnetic order, or give one to a crystal that really has none.", "With a U, an order of the d orbitals can distort a crystal far more than it really does."], "structure": {"cell": {"a": 5.545, "b": 5.576, "c": 5.586, "alpha": 62.3, "beta": 62.54, "gamma": 62.58}, "sites": [["Ca", "1a", 0, 0, 0], ["La", "2i", 0.2572, 0.2595, 0.2567], ["Fe", "1h", 0.5, 0.5, 0.5], ["O", "2i", 0.1862, 0.7135, 0.3575], ["O", "2i", 0.2831, 0.6428, 0.8155], ["O", "2i", 0.3598, 0.186, 0.7147]], "relaxed_in": "r²SCAN+U (U = 2.5 eV on Fe)", "starting_structure": "a calculated one from the Materials Project"}, "values": {"is_altermagnet": false, "largest_spin_moment_within_a_sphere_μB": 1.86}, "ground_state": {"method": "r²SCAN+U", "program": "dft", "energy_above_hull_meV_per_atom": 93, "magnetic_order": "antiferromagnetic"}, "notes_on_the_results": {"notes": ["In the calculated order, spins are opposed in all of the Fe–Fe pairs at 5.55 Å and in half at 5.58 Å. The real crystal's pattern can be another.", "It isn't an altermagnet, since a translation takes one spin's atoms to the other's, which makes the two spins' bands the same at every k-point. None of the orders that were searched is one.", "The remaining notes are on the crystal's structure and ground state.", "The crystal's relaxation began in space group R-3 with 10 atoms in the primitive cell, and didn't keep that symmetry.", "Another structure of this formula, one from the Materials Project in space group P-1, lies 21 meV per atom below the crystal."]}}